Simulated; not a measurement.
{"material": "amorphous SiO₂/largely crystalline HfO₂ with an oxide layer of 50% Nb and 50% P", "family": "dipole layers between amorphous silica and largely crystalline hafnia", "design": {"dopant": "P", "codopant": "Nb", "share": 50}, "added_cations_1e14_per_cm2": {"Nb": 3.63, "P": 3.63}, "method": "Learned potentials made this structure. NEP89 quenched the two films, and PET-MAD relaxed them, and then, with every mass set to 25 u, melted the middle of the stack at 5000 K, held it at 3200 K for 4.5 ps, cooled it to 1400 K in 9 ps and then to 100 K, and relaxed it. r²SCAN at 500 eV (PAW, Γ point, dipole correction) then relaxed it for up to 12 steps, towards 0.12 eV/Å. Atoms tagged 0 stayed where the potentials put them, and those tagged 2 moved as one body. The undoped stacks' and crystalline oxides' values were calculated beforehand in the DFT code, with the same PAW files. A threshold shift is the vacuum step of a blank, which is the same stack with a layer of HfO₂, less this stack's. In trials with P alone, no chain of bonds joined the silica to the hafnia in 3 of 16 cells. The shift of such a cell is that of two separate faces with the oxide between them, and not of a bonded gate stack.", "check_against_measurements": "This method missed its check: for six elements, differences between mean shifts were 0.32 V off, where 0.25 was allowed and predicting no change gives 0.44. That supports a large change's direction, and not its size. The other quantities are unchecked. No measured shift was compared for Nb. No measured shift was compared for P.", "limits": "There is no silicon channel, gate metal or fixed charge, and the layer was put at the interface by hand. The potentials have no explicit long-range electrostatics. PET-MAD's energies favour large dipoles more than r²SCAN's do, so it probably exaggerates differences between layers. The slab's free faces can set its gap. The melt's height is fixed by an assumed volume for each oxide, which the added thickness mostly repeats.", "note": "This is one small glass. Its step scatters from glass to glass by 0.6 to 1.2 V, depending on the layer, so only the mean of many is a prediction. A state's shares are as the DFT code divides it among the atoms, and another division would give other shares.", "zero_of_the_shifts": "The blank only adds HfO₂ to HfO₂, which should shift nothing, yet its vacuum step lies 0.26 ± 0.05 V from that of the stack with no layer, for an unknown cause. So the zero of these shifts is unsure by about that much, and those from the blank were mostly more negative than the measured ones.", "threshold_shift_of_all_cells_V": {"mean": -0.368, "standard_error": 0.099, "cells": 125, "mean_from_the_stack_with_no_layer": -0.098}, "r2SCAN": {"vacuum_step_hafnia_less_silica_eV": 1.054, "slab_gap_eV": 2.301, "highest_filled_state_shares": {"O": 0.94, "Si": 0.0, "Hf": 0.06, "Nb": 0.0, "P": 0.0}, "lowest_empty_state_shares": {"O": 0.62, "Si": 0.38, "Hf": 0.0, "Nb": 0.0, "P": 0.0}, "threshold_shift_V": -2.574, "largest_force_left_eV_per_angstrom": 0.043, "dopants": {"Nb": {"effective_coordination_number": 4.62, "oxygen_bond_angstrom": 1.91, "share_of_its_oxygens_on_Si": 0.05, "share_of_its_oxygens_on_Hf": 0.74}, "P": {"effective_coordination_number": 3.92, "oxygen_bond_angstrom": 1.534, "share_of_its_oxygens_on_Si": 0.13, "share_of_its_oxygens_on_Hf": 0.67}}, "Si_O_Si_bridges": 46, "oxygens_on_one_Si": 4, "O_O_bonds": 0}, "structure_from_the_learned_potentials": {"cell_angstrom": [10.5, 10.5, 30.0], "elements": "O Si O Si O O O Si O O Si Si O O Si Si O Si O Si O O O O O O Si O O Si Si O Si O O O O O O O O O Si O Si Si Si Si O O O O O O O O Si Si O O O O Si Si O O Si O O O O Si O O Hf O Hf O O O O O O O Hf Hf O Hf O O O O O O O O O O O Hf O Hf O O O Hf Hf O Hf O Hf O O O O Hf O O O O O Hf Hf Hf O Hf O Hf O O O O O Hf Hf O Hf Hf Hf O Hf O Hf O Nb O O O O Nb O O P P O O O O Nb O O O P O Nb O O O O O P O", "tags": "1001101011100111000101100011100111001000000110010111100010001011001111101211211111111112221221112222222121112221222121212221111122212112222111221111111111111111111111111111", "positions_angstrom": [[7.816, 1.446, 14.128], [8.084, 5.656, 6.514], [2.458, 1.23, 7.71], [0.399, 1.357, 11.853], [4.466, 6.269, 9.802], [4.621, 7.228, 5.419], [2.426, 3.001, 9.777], [8.967, 0.831, 7.099], [3.909, 6.989, 12.143], [5.731, 8.333, 10.459], [2.743, 3.214, 11.357], [7.81, 8.662, 6.716], [7.625, 8.585, 8.349], [8.357, 6.677, 10.485], [2.426, 6.351, 11.942], [6.178, 8.817, 9.043], [8.011, 5.58, 8.143], [2.859, 3.557, 5.681], [8.404, 7.239, 6.187], [8.155, 6.51, 12.181], [5.014, 1.647, 7.157], [9.198, 7.832, 12.494], [9.673, 2.425, 11.754], [6.356, 9.006, 6.084], [0.539, 3.223, 7.879], [4.599, 8.04, 7.883], [5.8, 2.356, 11.288], [9.22, 4.211, 9.899], [8.77, 6.118, 16.253], [5.016, 5.669, 5.833], [3.93, 6.607, 8.309], [5.853, 1.104, 12.306], [1.211, 7.38, 9.184], [2.387, 4.767, 11.693], [9.648, 1.973, 6.15], [4.716, 5.544, 7.411], [0.858, 0.725, 10.416], [10.43, 6.488, 8.867], [6.643, 5.344, 5.749], [5.637, 10.237, 8.672], [2.336, 6.854, 8.067], [2.965, 3.714, 7.293], [6.07, 1.26, 8.304], [6.092, 9.967, 20.105], [5.194, 6.917, 11.156], [10.417, 3.417, 6.36], [4.815, 8.59, 6.353], [9.203, 9.407, 12.123], [9.85, 0.458, 8.393], [9.373, 9.497, 10.494], [7.721, 9.895, 12.509], [1.765, 2.217, 12.234], [1.715, 7.131, 10.71], [3.967, 4.629, 5.086], [7.546, 1.38, 7.657], [0.984, 8.976, 8.958], [6.842, 0.404, 13.421], [3.644, 0.997, 6.568], [3.87, 9.921, 6.138], [9.304, 4.615, 6.129], [4.347, 3.053, 11.575], [1.226, 3.705, 5.378], [9.041, 5.752, 9.389], [8.714, 3.675, 11.362], [8.76, 9.914, 6.311], [3.258, 1.998, 5.322], [0.027, 10.137, 9.57], [6.0, 10.056, 14.556], [5.829, 2.026, 9.68], [7.881, 6.415, 13.959], [10.339, 0.019, 12.665], [2.073, 2.758, 8.245], [1.628, 6.654, 13.367], [3.213, 9.169, 23.092], [9.925, 0.889, 20.781], [8.384, 0.764, 19.304], [1.461, 8.055, 23.377], [8.145, 4.078, 14.941], [9.423, 0.383, 16.455], [8.476, 3.271, 17.595], [8.274, 10.417, 21.522], [9.886, 5.338, 18.778], [5.013, 2.386, 21.216], [10.287, 2.68, 19.578], [1.61, 3.713, 19.466], [3.17, 6.338, 20.804], [4.851, 7.785, 21.19], [10.212, 0.142, 24.48], [8.46, 4.24, 24.906], [4.959, 4.239, 24.914], [7.019, 9.755, 17.523], [8.463, 1.434, 24.855], [1.463, 9.494, 24.904], [1.316, 5.284, 20.831], [8.678, 5.26, 20.942], [1.523, 7.82, 21.292], [10.211, 9.169, 23.091], [8.46, 9.491, 24.906], [4.961, 6.682, 24.857], [3.213, 5.389, 24.482], [10.208, 1.392, 22.896], [3.213, 0.138, 24.483], [1.458, 6.683, 24.849], [8.339, 2.636, 21.153], [1.457, 1.435, 24.853], [8.594, 2.202, 15.789], [10.263, 6.562, 20.695], [1.457, 3.514, 17.444], [6.711, 0.14, 24.482], [3.214, 3.92, 23.091], [8.46, 2.804, 23.38], [8.388, 7.728, 21.107], [6.707, 3.92, 23.093], [3.213, 1.392, 22.9], [4.962, 9.49, 24.91], [10.334, 6.955, 17.226], [6.706, 6.643, 22.9], [6.069, 2.052, 18.934], [6.709, 9.171, 23.09], [1.711, 2.694, 21.287], [10.211, 6.642, 22.896], [8.46, 8.055, 23.38], [6.71, 5.388, 24.484], [1.6, 9.132, 19.624], [3.226, 2.465, 19.281], [8.097, 9.25, 19.59], [6.587, 7.552, 19.229], [3.135, 1.262, 20.839], [1.464, 4.241, 24.906], [3.212, 6.643, 22.899], [4.965, 1.433, 24.859], [1.409, 0.221, 20.901], [8.462, 6.68, 24.85], [4.881, 3.809, 19.575], [6.851, 6.202, 20.799], [10.212, 3.918, 23.091], [4.961, 8.052, 23.381], [1.463, 2.804, 23.379], [10.212, 5.389, 24.479], [2.037, 4.478, 14.467], [6.889, 1.246, 20.777], [10.082, 9.422, 20.098], [4.96, 2.802, 23.383], [6.71, 1.394, 22.899], [5.652, 10.01, 16.472], [6.582, 1.724, 16.413], [6.83, 4.552, 19.453], [3.257, 4.981, 19.252], [3.542, 10.076, 19.727], [1.66, 2.905, 15.703], [4.947, 3.502, 17.398], [7.14, 3.25, 11.444], [5.543, 2.119, 17.471], [10.194, 9.715, 17.007], [4.978, 5.259, 21.048], [1.306, 6.342, 15.925], [10.454, 2.49, 15.126], [3.208, 7.664, 19.267], [8.75, 3.853, 19.301], [6.452, 6.403, 11.972], [4.655, 8.694, 17.338], [10.187, 5.398, 14.313], [8.647, 5.485, 14.872], [4.562, 0.919, 17.313], [4.898, 8.618, 19.372], [9.224, 8.707, 17.807], [0.208, 8.655, 16.018], [0.666, 7.373, 18.95], [8.844, 4.994, 12.265], [0.868, 10.141, 17.908], [1.188, 5.737, 14.545], [2.722, 1.574, 15.452]]}, "structure_after_r2SCAN": {"cell_angstrom": [10.5, 10.5, 30.0], "elements": "O Si O Si O O O Si O O Si Si O O Si Si O Si O Si O O O O O O Si O O Si Si O Si O O O O O O O O O Si O Si Si Si Si O O O O O O O O Si Si O O O O Si Si O O Si O O O O Si O O Hf O Hf O O O O O O O Hf Hf O Hf O O O O O O O O O O O Hf O Hf O O O Hf Hf O Hf O Hf O O O O Hf O O O O O Hf Hf Hf O Hf O Hf O O O O O Hf Hf O Hf Hf Hf O Hf O Hf O Nb O O O O Nb O O P P O O O O Nb O O O P O Nb O O O O O P O", "tags": "1001101011100111000101100011100111001000000110010111100010001011001111101211211111111112221221112222222121112221222121212221111122212112222111221111111111111111111111111111", "positions_angstrom": [[7.886, 1.649, 14.101], [8.084, 5.656, 6.514], [2.458, 1.23, 7.71], [0.448, 1.398, 11.842], [4.507, 6.284, 9.79], [4.621, 7.228, 5.419], [2.444, 3.037, 9.764], [8.967, 0.831, 7.099], [3.941, 7.013, 12.132], [5.741, 8.356, 10.471], [2.78, 3.261, 11.345], [7.81, 8.662, 6.716], [7.625, 8.585, 8.349], [8.36, 6.713, 10.468], [2.45, 6.395, 11.948], [6.187, 8.826, 9.057], [8.011, 5.58, 8.143], [2.859, 3.557, 5.681], [8.404, 7.239, 6.187], [8.199, 6.56, 12.181], [5.014, 1.647, 7.157], [9.266, 7.879, 12.436], [9.716, 2.459, 11.729], [6.356, 9.006, 6.084], [0.539, 3.223, 7.879], [4.599, 8.04, 7.883], [5.848, 2.42, 11.264], [9.259, 4.241, 9.896], [8.832, 6.377, 16.238], [5.016, 5.669, 5.833], [3.93, 6.607, 8.309], [5.949, 1.176, 12.266], [1.212, 7.382, 9.186], [2.418, 4.81, 11.686], [9.648, 1.973, 6.15], [4.716, 5.544, 7.411], [0.89, 0.76, 10.39], [10.43, 6.488, 8.867], [6.643, 5.344, 5.749], [5.637, 10.237, 8.672], [2.336, 6.854, 8.067], [2.965, 3.714, 7.293], [6.07, 1.26, 8.304], [6.158, 10.409, 20.092], [5.226, 6.927, 11.159], [10.417, 3.417, 6.36], [4.815, 8.59, 6.353], [9.249, 9.468, 12.148], [9.85, 0.458, 8.393], [9.368, 9.578, 10.506], [7.801, 9.97, 12.606], [1.814, 2.255, 12.209], [1.744, 7.148, 10.695], [3.967, 4.629, 5.086], [7.546, 1.38, 7.657], [0.984, 8.976, 8.958], [6.93, 0.559, 13.447], [3.644, 0.997, 6.568], [3.87, 9.921, 6.138], [9.304, 4.615, 6.129], [4.386, 3.106, 11.536], [1.226, 3.705, 5.378], [9.042, 5.77, 9.392], [8.758, 3.719, 11.37], [8.76, 9.914, 6.311], [3.258, 1.998, 5.322], [0.044, 10.157, 9.578], [6.037, 10.288, 14.571], [5.848, 2.053, 9.66], [7.93, 6.559, 13.928], [10.418, 0.058, 12.651], [2.073, 2.758, 8.245], [1.653, 6.776, 13.338], [3.276, 9.641, 23.067], [9.989, 1.314, 20.775], [8.432, 1.19, 19.289], [1.523, 8.527, 23.352], [8.179, 4.292, 14.962], [9.444, 0.62, 16.407], [8.573, 3.561, 17.577], [8.342, 10.864, 21.512], [10.02, 5.651, 18.719], [5.08, 2.84, 21.183], [10.349, 3.077, 19.586], [1.658, 4.129, 19.45], [3.22, 6.762, 20.786], [4.91, 8.238, 21.177], [10.274, 0.614, 24.455], [8.523, 4.712, 24.881], [5.022, 4.711, 24.888], [7.073, 10.15, 17.52], [8.525, 1.906, 24.83], [1.526, 9.966, 24.879], [1.379, 5.715, 20.831], [8.753, 5.694, 20.87], [1.58, 8.274, 21.262], [10.273, 9.642, 23.066], [8.522, 9.964, 24.881], [5.023, 7.154, 24.831], [3.275, 5.861, 24.457], [10.271, 1.864, 22.87], [3.276, 0.611, 24.458], [1.52, 7.156, 24.824], [8.374, 3.1, 21.107], [1.52, 1.907, 24.827], [8.637, 2.433, 15.8], [10.337, 6.981, 20.702], [1.528, 3.76, 17.423], [6.774, 0.612, 24.457], [3.276, 4.392, 23.066], [8.522, 3.276, 23.355], [8.461, 8.167, 21.078], [6.77, 4.393, 23.068], [3.275, 1.865, 22.875], [5.024, 9.962, 24.884], [10.391, 7.227, 17.254], [6.768, 7.115, 22.875], [6.148, 2.49, 18.903], [6.771, 9.643, 23.065], [1.782, 3.141, 21.262], [10.273, 7.114, 22.871], [8.522, 8.527, 23.355], [6.772, 5.861, 24.459], [1.654, 9.555, 19.589], [3.293, 2.895, 19.265], [8.161, 9.678, 19.558], [6.641, 7.979, 19.222], [3.2, 1.706, 20.822], [1.526, 4.714, 24.881], [3.275, 7.115, 22.873], [5.027, 1.905, 24.833], [1.475, 0.67, 20.837], [8.525, 7.153, 24.825], [4.942, 4.25, 19.531], [6.923, 6.638, 20.771], [10.275, 4.39, 23.066], [5.024, 8.525, 23.356], [1.525, 3.276, 23.354], [10.274, 5.862, 24.454], [2.091, 4.668, 14.506], [6.942, 1.674, 20.769], [10.145, 9.872, 20.037], [5.023, 3.274, 23.358], [6.772, 1.867, 22.873], [5.683, 10.382, 16.486], [6.601, 2.09, 16.372], [6.901, 4.996, 19.394], [3.295, 5.406, 19.224], [3.605, 10.498, 19.731], [1.709, 3.083, 15.715], [4.997, 3.889, 17.339], [7.176, 3.331, 11.388], [5.59, 2.508, 17.454], [10.238, 9.961, 16.944], [5.044, 5.708, 20.995], [1.342, 6.589, 15.911], [10.499, 2.707, 15.107], [3.265, 8.082, 19.257], [8.793, 4.221, 19.275], [6.489, 6.415, 11.96], [4.702, 9.083, 17.349], [10.232, 5.566, 14.323], [8.703, 5.686, 14.898], [4.616, 1.302, 17.354], [4.95, 9.055, 19.382], [9.266, 8.986, 17.778], [0.216, 8.898, 15.948], [0.723, 7.762, 18.937], [8.896, 5.045, 12.261], [0.934, 10.416, 17.793], [1.227, 5.916, 14.572], [2.787, 1.769, 15.421]]}, "run_times": ["melt and quench of 2 cells with the learned potential PET-MAD, 64 runs (172 atoms): 2,159 to 6,848 s each on 4 vCPUs (AMD EPYC, Intel Xeon).", "r²SCAN relaxation, 127 runs (172 atoms): 137 to 785 s each on 16 vCPUs (AMD EPYC, Intel Xeon).", "HSE06 single point, 4 runs (172 atoms): 536 to 922 s each on 16 vCPUs (AMD EPYC, Intel Xeon)."]}